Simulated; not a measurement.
{"material": "amorphous SiO₂/largely crystalline HfO₂ with an oxide layer of 75% Dy and 25% B", "family": "dipole layers between amorphous silica and largely crystalline hafnia", "design": {"dopant": "Dy", "codopant": "B", "share": 25}, "added_cations_1e14_per_cm2": {"B": 1.81, "Dy": 5.44}, "method": "Learned potentials made this structure. NEP89 quenched the two films, and PET-MAD relaxed them, and then, with every mass set to 25 u, melted the middle of the stack at 5000 K, held it at 3200 K for 4.5 ps, cooled it to 1400 K in 9 ps and then to 100 K, and relaxed it. r²SCAN in our DFT code at 500 eV (PAW, Γ point, dipole correction) then relaxed it for up to 12 steps, towards 0.12 eV/Å. Atoms tagged 0 stayed where the potentials put them, and those tagged 2 moved as one body. The undoped stacks' and crystalline oxides' values were calculated beforehand in our DFT code, with the same PAW files. A threshold shift is the vacuum step of a blank, which is the same stack with a layer of HfO₂, less this stack's. The learned potential is poor for open 4f shells, so it melted Y in place of Dy, and only the DFT relaxation tells the two apart. There Dy is trivalent, with its 4f electrons held in the core, so their levels are left out of the gap.", "check_against_measurements": "This method missed its check: for six elements, differences between mean shifts were 0.32 V off, where 0.25 was allowed and predicting no change gives 0.44. That supports a large change's direction, and not its size. The other quantities are unchecked. No measured shift was compared for B. Measured with Dy alone, in other stacks: about −0.25 V from a 1 nm cap, of which an unknown share reached the interface (Van Elshocht et al., Journal of Vacuum Science and Technology B 27, 209, 2009).", "limits": "There is no silicon channel, gate metal or fixed charge, and the layer was put at the interface by hand. The potentials have no explicit long-range electrostatics. PET-MAD's energies favour large dipoles more than r²SCAN's do, so it probably exaggerates differences between layers. The slab's free faces can set its gap. The melt's height is fixed by an assumed volume for each oxide, which the added thickness mostly repeats.", "note": "This is one small glass. Its step scatters from glass to glass by 0.6 to 1.2 V, depending on the layer, so only the mean of many is a prediction. A state's shares are as our DFT code divides it among the atoms, and another division would give other shares.", "caution": "Some of these results are doubtful; see the notes after them.", "zero_of_the_shifts": "The blank only adds HfO₂ to HfO₂, which should shift nothing, yet its vacuum step lies 0.26 ± 0.05 V from that of the stack with no layer, for an unknown cause. So the zero of these shifts is unsure by about that much, and those from the blank were mostly more negative than the measured ones. This layer's mean shift is negative from the blank and positive from the stack with no layer, so the calculation doesn't show which way it moves a threshold.", "threshold_shift_of_all_cells_V": {"mean": -0.259, "standard_error": 0.069, "cells": 128, "mean_from_the_stack_with_no_layer": 0.006}, "r2SCAN": {"vacuum_step_hafnia_less_silica_eV": -0.976, "slab_gap_eV": 4.187, "highest_filled_state_shares": {"O": 0.96, "Si": 0.0, "Hf": 0.04, "Dy": 0.0, "B": 0.0}, "lowest_empty_state_shares": {"O": 0.49, "Si": 0.01, "Hf": 0.4, "Dy": 0.1, "B": 0.01}, "threshold_shift_V": 0.179, "largest_force_left_eV_per_angstrom": 0.079, "dopants": {"B": {"effective_coordination_number": 2.8, "oxygen_bond_angstrom": 1.374, "share_of_its_oxygens_on_Si": 0.17, "share_of_its_oxygens_on_Hf": 1.0}, "Dy": {"effective_coordination_number": 4.89, "oxygen_bond_angstrom": 2.24, "share_of_its_oxygens_on_Si": 0.68, "share_of_its_oxygens_on_Hf": 0.55}}, "Si_O_Si_bridges": 38, "oxygens_on_one_Si": 20, "O_O_bonds": 0}, "structure_from_the_learned_potentials": {"cell_angstrom": [10.5, 10.5, 29.0], "elements": "O Si O O Si O O O Si O O O Si Si O O Si O O Si Si Si O O O O O O O Si Si O O Si O Si Si O Si O O O O O O O Si O O Si O Si O Si O Si O O O Si O O O Si O O Si Si O O O O O O Hf O O Hf O Hf O Hf O O Hf O O O O O O Hf O O Hf Hf O O Hf O Hf O O O O O O Hf Hf Hf O Hf O Hf Hf O Hf O O O O Hf O O O Hf Hf O O Hf O O O Hf O O Hf O O O Hf O O O O O Dy O O O O B Dy Dy O O O Dy O O B O Dy Dy", "tags": "11101001111001111000000001101101110011010000100011111010011010010000101122212222121121212211212111112211211111222112112211221221122212111222122111111111111111111111", "positions_angstrom": [[0.827, 8.626, 12.388], [0.606, 8.63, 10.799], [5.924, 6.083, 9.155], [5.727, 4.44, 7.291], [5.821, 8.373, 10.814], [9.86, 3.636, 5.892], [4.069, 10.345, 7.63], [7.34, 8.024, 10.344], [1.978, 0.636, 10.687], [6.968, 3.846, 9.702], [7.225, 6.811, 14.02], [3.89, 1.062, 5.288], [5.192, 7.603, 6.076], [5.814, 1.002, 11.02], [1.019, 4.633, 9.936], [3.166, 5.947, 9.288], [1.522, 5.995, 9.279], [2.062, 2.992, 5.64], [9.553, 6.292, 6.05], [6.739, 4.906, 8.449], [4.602, 10.347, 6.085], [10.162, 10.208, 6.518], [0.714, 2.523, 7.828], [4.682, 3.587, 5.204], [3.867, 2.398, 7.546], [9.651, 0.582, 15.468], [2.291, 0.63, 12.246], [0.279, 1.008, 5.72], [8.929, 2.261, 9.197], [8.477, 8.624, 9.364], [3.622, 2.554, 5.927], [0.948, 7.176, 10.226], [4.949, 1.79, 12.081], [7.576, 8.29, 14.634], [6.201, 0.14, 6.253], [4.479, 6.776, 8.919], [0.85, 5.738, 16.798], [0.623, 1.555, 10.312], [4.22, 1.172, 8.572], [3.111, 1.24, 9.73], [7.399, 4.626, 5.316], [4.439, 8.884, 5.378], [8.222, 4.952, 7.763], [5.248, 6.187, 5.281], [5.597, 1.257, 9.407], [1.017, 6.368, 7.757], [5.783, 4.693, 5.699], [9.318, 7.638, 8.385], [1.32, 9.088, 14.954], [2.688, 5.248, 14.193], [2.431, 3.951, 13.252], [3.211, 1.262, 16.377], [1.674, 9.647, 10.128], [8.778, 4.847, 6.216], [5.731, 9.908, 11.325], [7.301, 9.563, 6.755], [8.658, 9.953, 5.976], [2.738, 6.686, 13.409], [5.382, 7.317, 11.924], [10.303, 7.266, 7.141], [7.379, 1.525, 11.227], [10.142, 0.188, 8.072], [4.367, 7.405, 7.446], [8.018, 2.829, 10.409], [7.586, 9.566, 8.358], [0.325, 8.695, 6.487], [10.347, 1.604, 8.839], [0.586, 2.57, 6.212], [8.872, 3.484, 11.631], [6.732, 8.081, 6.353], [9.599, 9.169, 10.415], [4.641, 8.18, 9.734], [8.74, 9.375, 21.782], [5.24, 6.652, 21.981], [1.741, 8.127, 23.367], [3.416, 7.67, 16.761], [3.482, 1.731, 23.791], [10.487, 0.29, 22.261], [5.233, 4.123, 21.784], [10.487, 5.539, 22.268], [7.25, 9.68, 13.944], [5.242, 8.126, 23.372], [1.661, 1.752, 16.558], [5.705, 2.302, 18.753], [6.988, 0.288, 22.268], [3.418, 5.407, 20.173], [6.986, 1.728, 23.796], [4.946, 5.347, 18.171], [10.49, 9.422, 23.734], [1.738, 6.652, 21.979], [8.51, 9.078, 17.531], [8.659, 6.082, 19.496], [1.737, 1.403, 21.975], [2.482, 8.073, 19.775], [8.734, 2.875, 23.372], [10.363, 9.325, 16.247], [4.173, 5.068, 14.799], [6.675, 2.21, 14.765], [6.359, 2.035, 16.815], [6.08, 4.63, 13.088], [1.734, 2.874, 23.368], [6.993, 9.422, 23.744], [3.16, 2.871, 19.518], [9.406, 3.059, 14.535], [3.49, 6.982, 23.791], [5.942, 0.148, 17.17], [4.319, 2.408, 16.06], [5.0, 4.034, 19.604], [1.592, 1.065, 18.862], [4.748, 9.01, 16.294], [10.486, 1.727, 23.792], [3.488, 5.539, 22.266], [8.739, 6.653, 21.98], [10.037, 2.562, 16.364], [1.66, 4.249, 19.623], [8.737, 1.405, 21.979], [3.702, 6.882, 18.53], [0.134, 0.27, 20.23], [3.492, 9.424, 23.742], [10.491, 6.98, 23.795], [10.432, 5.315, 20.092], [9.033, 9.753, 19.48], [5.245, 9.373, 21.786], [5.238, 1.401, 21.982], [7.922, 6.737, 17.736], [8.741, 8.126, 23.369], [6.987, 5.538, 22.269], [0.319, 10.264, 17.948], [9.29, 7.893, 19.752], [3.487, 0.289, 22.265], [6.978, 4.17, 23.746], [1.744, 9.374, 21.781], [0.278, 7.225, 16.655], [5.234, 2.876, 23.37], [7.105, 10.464, 19.93], [3.435, 0.533, 17.847], [5.24, 0.01, 19.125], [8.728, 4.125, 21.788], [6.992, 6.978, 23.796], [1.734, 4.123, 21.785], [5.235, 6.449, 13.62], [10.48, 4.17, 23.742], [3.483, 4.174, 23.742], [8.272, 2.352, 17.193], [3.15, 10.35, 20.185], [6.934, 5.325, 20.14], [8.232, 4.662, 13.486], [1.962, 5.577, 18.006], [1.515, 5.433, 15.304], [10.141, 5.507, 12.921], [5.016, 8.629, 18.521], [7.768, 7.955, 17.224], [0.63, 3.89, 11.828], [4.763, 3.026, 13.793], [10.264, 4.547, 16.928], [9.169, 8.225, 14.876], [0.592, 2.726, 18.805], [8.272, 1.068, 13.852], [6.818, 8.177, 16.164], [3.604, 0.039, 15.335], [2.423, 9.15, 20.49], [4.764, 8.291, 14.452], [2.817, 9.378, 13.485], [0.458, 7.184, 13.995]]}, "structure_after_r2SCAN": {"cell_angstrom": [10.5, 10.5, 29.0], "elements": "O Si O O Si O O O Si O O O Si Si O O Si O O Si Si Si O O O O O O O Si Si O O Si O Si Si O Si O O O O O O O Si O O Si O Si O Si O Si O O O Si O O O Si O O Si Si O O O O O O Hf O O Hf O Hf O Hf O O Hf O O O O O O Hf O O Hf Hf O O Hf O Hf O O O O O O Hf Hf Hf O Hf O Hf Hf O Hf O O O O Hf O O O Hf Hf O O Hf O O O Hf O O Hf O O O Hf O O O O O Dy O O O O B Dy Dy O O O Dy O O B O Dy Dy", "tags": "11101001111001111000000001101101110011010000100011111010011010010000101122212222121121212211212111112211211111222112112211221221122212111222122111111111111111111111", "positions_angstrom": [[0.855, 8.669, 12.352], [0.627, 8.658, 10.768], [5.935, 6.096, 9.144], [5.727, 4.44, 7.291], [5.8, 8.4, 10.789], [9.86, 3.636, 5.892], [4.069, 10.345, 7.63], [7.333, 8.043, 10.356], [1.971, 0.683, 10.676], [6.962, 3.85, 9.705], [7.194, 6.955, 13.925], [3.89, 1.062, 5.288], [5.192, 7.603, 6.076], [5.811, 1.018, 10.995], [0.998, 4.658, 9.94], [3.171, 5.938, 9.286], [1.527, 6.004, 9.276], [2.062, 2.992, 5.64], [9.553, 6.292, 6.05], [6.739, 4.906, 8.449], [4.602, 10.347, 6.085], [10.162, 10.208, 6.518], [0.714, 2.523, 7.828], [4.682, 3.587, 5.204], [3.867, 2.398, 7.546], [9.611, 0.717, 15.323], [2.266, 0.709, 12.233], [0.279, 1.008, 5.72], [8.924, 2.267, 9.183], [8.474, 8.622, 9.362], [3.622, 2.554, 5.927], [0.986, 7.211, 10.202], [4.964, 1.846, 12.036], [7.537, 8.447, 14.519], [6.201, 0.14, 6.253], [4.479, 6.776, 8.919], [0.753, 5.831, 16.685], [0.605, 1.574, 10.308], [4.22, 1.172, 8.572], [3.114, 1.272, 9.727], [7.399, 4.626, 5.316], [4.439, 8.884, 5.378], [8.222, 4.952, 7.763], [5.248, 6.187, 5.281], [5.608, 1.266, 9.382], [1.017, 6.368, 7.757], [5.783, 4.693, 5.699], [9.318, 7.638, 8.385], [1.294, 9.207, 14.889], [2.668, 5.333, 14.148], [2.432, 4.045, 13.187], [3.16, 1.372, 16.271], [1.683, 9.694, 10.109], [8.778, 4.847, 6.216], [5.693, 9.932, 11.299], [7.301, 9.563, 6.755], [8.658, 9.953, 5.976], [2.718, 6.777, 13.386], [5.311, 7.34, 11.87], [10.303, 7.266, 7.141], [7.387, 1.517, 11.2], [10.142, 0.188, 8.072], [4.367, 7.405, 7.446], [8.018, 2.833, 10.397], [7.586, 9.566, 8.358], [0.325, 8.695, 6.487], [10.347, 1.604, 8.839], [0.586, 2.57, 6.212], [8.845, 3.481, 11.641], [6.732, 8.081, 6.353], [9.61, 9.17, 10.392], [4.638, 8.202, 9.693], [8.628, 9.464, 21.655], [5.129, 6.741, 21.854], [1.63, 8.216, 23.24], [3.365, 7.765, 16.624], [3.371, 1.82, 23.664], [10.376, 0.379, 22.134], [5.122, 4.212, 21.658], [10.376, 5.628, 22.141], [7.203, 9.845, 13.846], [5.131, 8.215, 23.245], [1.626, 1.901, 16.407], [5.622, 2.417, 18.66], [6.877, 0.377, 22.141], [3.318, 5.508, 20.046], [6.875, 1.817, 23.669], [4.851, 5.454, 18.04], [10.379, 9.511, 23.607], [1.627, 6.741, 21.852], [8.466, 9.194, 17.425], [8.565, 6.188, 19.388], [1.626, 1.492, 21.848], [2.364, 8.169, 19.647], [8.623, 2.964, 23.245], [10.311, 9.488, 16.121], [4.146, 5.157, 14.768], [6.644, 2.36, 14.707], [6.31, 2.135, 16.747], [6.055, 4.729, 13.056], [1.623, 2.963, 23.242], [6.882, 9.511, 23.618], [3.042, 2.965, 19.4], [9.375, 3.193, 14.465], [3.378, 7.071, 23.664], [5.886, 0.25, 17.091], [4.287, 2.502, 15.966], [4.916, 4.154, 19.484], [1.534, 1.2, 18.774], [4.706, 9.121, 16.207], [10.375, 1.816, 23.665], [3.377, 5.628, 22.139], [8.628, 6.742, 21.853], [10.003, 2.652, 16.295], [1.556, 4.362, 19.497], [8.626, 1.494, 21.852], [3.612, 6.992, 18.398], [0.05, 0.361, 20.102], [3.381, 9.513, 23.616], [10.38, 7.069, 23.668], [10.335, 5.418, 19.973], [8.94, 9.855, 19.364], [5.134, 9.462, 21.659], [5.127, 1.49, 21.855], [7.841, 6.849, 17.62], [8.63, 8.215, 23.242], [6.876, 5.627, 22.142], [0.275, 10.438, 17.8], [9.212, 7.995, 19.623], [3.376, 0.378, 22.138], [6.866, 4.259, 23.619], [1.633, 9.462, 21.655], [0.205, 7.316, 16.468], [5.123, 2.965, 23.244], [7.011, 10.56, 19.823], [3.361, 0.644, 17.742], [5.151, 0.107, 19.034], [8.617, 4.214, 21.661], [6.88, 7.067, 23.67], [1.623, 4.212, 21.658], [5.203, 6.543, 13.596], [10.368, 4.259, 23.615], [3.372, 4.262, 23.616], [8.234, 2.4, 17.108], [3.04, 10.44, 20.066], [6.818, 5.426, 20.011], [8.215, 4.784, 13.435], [1.86, 5.695, 17.894], [1.461, 5.476, 15.225], [10.117, 5.604, 12.841], [4.929, 8.727, 18.423], [7.72, 8.075, 17.113], [0.6, 3.946, 11.849], [4.742, 3.119, 13.729], [10.145, 4.668, 16.833], [9.129, 8.384, 14.747], [0.495, 2.842, 18.65], [8.215, 1.251, 13.733], [6.783, 8.315, 16.051], [3.568, 0.141, 15.243], [2.302, 9.246, 20.365], [4.754, 8.408, 14.367], [2.806, 9.438, 13.429], [0.43, 7.27, 13.974]]}, "notes_on_the_results": {"known_limit": "Where our DFT code holds a lanthanide's 4f shell in the core, it uses pslibrary's PAW files with an added f projector. That projector was set by agreement with VASP, so a repeat in VASP isn't wholly independent. "}, "run_times": ["melt and quench of 2 cells with the learned potential PET-MAD, 64 runs (164 atoms): 3,274 to 5,510 s each on 4 vCPUs (AMD EPYC).", "r²SCAN relaxation in our DFT code, 128 runs (164 atoms): 138 to 979 s each on 16 vCPUs (AMD EPYC, Intel Xeon).", "HSE06 single point in our DFT code, 4 runs (164 atoms): 504 to 807 s each on 16 vCPUs (AMD EPYC)."]}